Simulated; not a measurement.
{"material": "amorphous B₀.₆Hf₀.₄O₁.₇ on 4H-SiC", "family": "amorphous insulators on GaN and silicon carbide", "design": {"channel": "4H-SiC", "host": "B", "guest": "Hf", "share": 0.4, "nitrogen": 0}, "what": "one periodic stack of amorphous B₀.₆Hf₀.₄O₁.₇ and 4H-SiC(0001), with two interfaces", "formula": "Hf16B24C120H24O80Si120", "method": "Quenched from the melt with the learned potential PET-MAD, and partly relaxed in r²SCAN with the channel's inner planes held. The barriers use this stack's line-up, HSE06 edges for the channel, and dielectric-dependent PBE0 edges for the vibrating glass. The channel is two mirrored halves, whose backs are capped with hydrogen and face each other across a gap.", "check_against_measurements": {"summary": "Barriers for holes were compared with 18 photoemission values from three groups, mostly of simple oxides on GaN. A change of insulator within one group's values was 0.63 eV off, against 1.03 eV for predicting no change, but among the metal oxides alone it was hardly better than predicting no change. Barriers for electrons failed the same check (1.6 eV off, no better than no change), and oxynitrides, the interface's own dipole and the other properties are unchecked.", "properties": {"barrier for holes": {"bar": "missed, with an error in a change of 0.63 eV, where 0.5 was allowed and predicting no change gives 1.03", "least_change_taken_as_resolved": "0.65 eV"}}, "failed": {"barrier for electrons": "an error in a change of 1.63 eV, against a bar of 0.50 and 1.60 for predicting no change"}}, "known_limit": "Against 12 measured cases on GaN and SiC, ten of this method's conduction edges were within about 0.8 eV, as often high as low. MgO's was about 3 eV too low, and that of an oxide of Al and Ti 1.5 eV too high. So a change in the barrier for electrons between insulators was no better than predicting none.", "caveats": ["By our own rule, a cell is partly crystallised if its cations' strongest Bragg peak is over half a perfect crystal's. Glassy ones have 0.15 to 0.4 of it, and some lie between.", "The hybrid's gaps of these glasses can miss those of real films by about 2 eV either way. Silica's is 9.9 eV against a measured 8.9 (Afanas'ev and Stesmans, 2000), and MgO's barriers on GaN are 2.3 eV for holes and 0.1 for electrons, against a measured 1.2 and 2.8 (Supardan and colleagues, 2019)."], "quench_ps": 13.8, "partly_crystallised": false, "strongest_bragg_peak_of_the_cations": 0.174, "barriers_ev": {"electrons": 2.166, "holes": 2.584}, "r2scan_gap_at_one_k_point_ev": 2.275, "largest_force_left_ev_angstrom": 0.164, "structure_from_learned_potential": {"lattice_angstrom": [[9.228, 5.328, 0.0], [-9.228, 5.328, 0.0], [0.0, 0.0, 45.882]], "sites_fractional": [["Si", 0.0039, 0.5075, 0.5976], ["Si", 0.1649, 0.8303, 0.5971], ["Si", 0.0008, 0.0013, 0.5974], ["Si", 0.1674, 0.3351, 0.5961], ["Si", 0.3384, 0.6674, 0.5962], ["Si", 0.3309, 0.1686, 0.5969], ["Si", 0.4997, 0.5047, 0.5969], ["Si", 0.6694, 0.8357, 0.5978], ["Si", 0.5005, 0.0017, 0.5989], ["Si", 0.6674, 0.3335, 0.599], ["Si", 0.8314, 0.6684, 0.5981], ["Si", 0.8355, 0.1701, 0.5967], ["C", 0.1713, 0.6683, 0.583], ["C", 0.3329, 0.0006, 0.5847], ["C", 0.1652, 0.1675, 0.5831], ["C", 0.3332, 0.5004, 0.5824], ["C", 0.5025, 0.837, 0.5842], ["C", 0.5011, 0.3361, 0.5848], ["C", 0.6666, 0.6685, 0.5831], ["C", 0.835, 0.0031, 0.5836], ["C", 0.6666, 0.1674, 0.5841], ["C", 0.8333, 0.5012, 0.5848], ["C", 0.0002, 0.8339, 0.5837], ["C", 0.0009, 0.338, 0.584], ["Si", 0.1675, 0.6668, 0.5422], ["Si", 0.3332, 0.9999, 0.5429], ["Si", 0.1662, 0.1665, 0.5422], ["Si", 0.3333, 0.5001, 0.5419], ["Si", 0.5006, 0.8343, 0.5427], ["Si", 0.5006, 0.3341, 0.5429], ["Si", 0.6667, 0.667, 0.5425], ["Si", 0.8334, 0.0003, 0.5425], ["Si", 0.6663, 0.1665, 0.5428], ["Si", 0.833, 0.5, 0.5431], ["Si", 0.9998, 0.8333, 0.5426], ["Si", 1.0, 0.3344, 0.5425], ["C", 0.1667, 0.5, 0.5288], ["C", 0.3333, 0.8333, 0.5288], ["C", 0.1667, 1.0, 0.5288], ["C", 0.3333, 0.3333, 0.5288], ["C", 0.5, 0.6667, 0.5288], ["C", 0.5, 0.1667, 0.5288], ["C", 0.6667, 0.5, 0.5288], ["C", 0.8333, 0.8333, 0.5288], ["C", 0.6667, 1.0, 0.5288], ["C", 0.8333, 0.3333, 0.5288], ["C", 0.0, 0.6667, 0.5288], ["C", 0.0, 0.1667, 0.5288], ["Si", 0.1667, 0.5, 0.4875], ["Si", 0.3333, 0.8333, 0.4875], ["Si", 0.1667, 1.0, 0.4875], ["Si", 0.3333, 0.3333, 0.4875], ["Si", 0.5, 0.6667, 0.4875], ["Si", 0.5, 0.1667, 0.4875], ["Si", 0.6667, 0.5, 0.4875], ["Si", 0.8333, 0.8333, 0.4875], ["Si", 0.6667, 1.0, 0.4875], ["Si", 0.8333, 0.3333, 0.4875], ["Si", 0.0, 0.6667, 0.4875], ["Si", 0.0, 0.1667, 0.4875], ["C", 0.1667, 0.6667, 0.4738], ["C", 0.3333, 0.0, 0.4738], ["C", 0.1667, 0.1667, 0.4738], ["C", 0.3333, 0.5, 0.4738], ["C", 0.5, 0.8333, 0.4738], ["C", 0.5, 0.3333, 0.4738], ["C", 0.6667, 0.6667, 0.4738], ["C", 0.8333, 0.0, 0.4738], ["C", 0.6667, 0.1667, 0.4738], ["C", 0.8333, 0.5, 0.4738], ["C", 0.0, 0.8333, 0.4738], ["C", 0.0, 0.3333, 0.4738], ["Si", 0.1667, 0.6667, 0.4326], ["Si", 0.3333, 0.0, 0.4326], ["Si", 0.1667, 0.1667, 0.4326], ["Si", 0.3333, 0.5, 0.4326], ["Si", 0.5, 0.8333, 0.4326], ["Si", 0.5, 0.3333, 0.4326], ["Si", 0.6667, 0.6667, 0.4326], ["Si", 0.8333, 0.0, 0.4326], ["Si", 0.6667, 0.1667, 0.4326], ["Si", 0.8333, 0.5, 0.4326], ["Si", 0.0, 0.8333, 0.4326], ["Si", 0.0, 0.3333, 0.4326], ["C", 1.0, 0.5, 0.419], ["C", 0.1667, 0.8333, 0.419], ["C", 0.0, 0.0, 0.419], ["C", 0.1667, 0.3333, 0.419], ["C", 0.3333, 0.6667, 0.419], ["C", 0.3333, 0.1667, 0.419], ["C", 0.5, 0.5, 0.419], ["C", 0.6667, 0.8333, 0.419], ["C", 0.5, 1.0, 0.419], ["C", 0.6667, 0.3333, 0.419], ["C", 0.8333, 0.6667, 0.419], ["C", 0.8333, 0.1667, 0.419], ["Si", 1.0, 0.5, 0.3778], ["Si", 0.1667, 0.8333, 0.3778], ["Si", 0.0, 0.0, 0.3778], ["Si", 0.1667, 0.3333, 0.3778], ["Si", 0.3333, 0.6667, 0.3778], ["Si", 0.3333, 0.1667, 0.3778], ["Si", 0.5, 0.5, 0.3778], ["Si", 0.6667, 0.8333, 0.3778], ["Si", 0.5, 1.0, 0.3778], ["Si", 0.6667, 0.3333, 0.3778], ["Si", 0.8333, 0.6667, 0.3778], ["Si", 0.8333, 0.1667, 0.3778], ["C", 0.1667, 0.6667, 0.364], ["C", 0.3333, 0.0, 0.364], ["C", 0.1667, 0.1667, 0.364], ["C", 0.3333, 0.5, 0.364], ["C", 0.5, 0.8333, 0.364], ["C", 0.5, 0.3333, 0.364], ["C", 0.6667, 0.6667, 0.364], ["C", 0.8333, 0.0, 0.364], ["C", 0.6667, 0.1667, 0.364], ["C", 0.8333, 0.5, 0.364], ["C", 0.0, 0.8333, 0.364], ["C", 0.0, 0.3333, 0.364], ["H", 0.1667, 0.6667, 0.3407], ["H", 0.3333, 0.0, 0.3407], ["H", 0.1667, 0.1667, 0.3407], ["H", 0.3333, 0.5, 0.3407], ["H", 0.5, 0.8333, 0.3407], ["H", 0.5, 0.3333, 0.3407], ["H", 0.6667, 0.6667, 0.3407], ["H", 0.8333, 0.0, 0.3407], ["H", 0.6667, 0.1667, 0.3407], ["H", 0.8333, 0.5, 0.3407], ["H", 0.0, 0.8333, 0.3407], ["H", 0.0, 0.3333, 0.3407], ["Si", 0.9956, 0.4984, 0.9992], ["Si", 0.1671, 0.8375, 0.0003], ["Si", 0.9957, 0.0035, 0.9993], ["Si", 0.1692, 0.339, 0.0001], ["Si", 0.329, 0.661, 0.0005], ["Si", 0.3341, 0.1705, 0.0004], ["Si", 0.5036, 0.5037, 0.0017], ["Si", 0.6644, 0.8393, 0.0014], ["Si", 0.4988, 0.9968, 0.0005], ["Si", 0.6668, 0.3313, 0.9988], ["Si", 0.828, 0.6664, 0.0003], ["Si", 0.8342, 0.1696, 0.0003], ["C", 0.1639, 0.6669, 0.0128], ["C", 0.3347, 0.0026, 0.0135], ["C", 0.1654, 0.1687, 0.0128], ["C", 0.3354, 0.5002, 0.0147], ["C", 0.4946, 0.8297, 0.0142], ["C", 0.5024, 0.335, 0.0136], ["C", 0.6672, 0.6729, 0.0145], ["C", 0.8316, 0.0028, 0.0144], ["C", 0.6652, 0.1656, 0.0135], ["C", 0.8308, 0.5004, 0.0133], ["C", 0.9975, 0.8348, 0.0124], ["C", 0.0007, 0.3354, 0.0138], ["Si", 0.1659, 0.6665, 0.0545], ["Si", 0.3339, 0.0006, 0.0549], ["Si", 0.1662, 0.1672, 0.0545], ["Si", 0.3336, 0.4999, 0.0554], ["Si", 0.4989, 0.8323, 0.0552], ["Si", 0.5008, 0.3334, 0.0548], ["Si", 0.667, 0.6681, 0.0554], ["Si", 0.8332, 0.0007, 0.0552], ["Si", 0.6665, 0.1667, 0.0547], ["Si", 0.8329, 0.4998, 0.0546], ["Si", 0.9993, 0.8334, 0.0545], ["Si", 0.0001, 0.3337, 0.0548], ["C", 0.1667, 0.5, 0.0685], ["C", 0.3333, 0.8333, 0.0685], ["C", 0.1667, 1.0, 0.0685], ["C", 0.3333, 0.3333, 0.0685], ["C", 0.5, 0.6667, 0.0685], ["C", 0.5, 0.1667, 0.0685], ["C", 0.6667, 0.5, 0.0685], ["C", 0.8333, 0.8333, 0.0685], ["C", 0.6667, 1.0, 0.0685], ["C", 0.8333, 0.3333, 0.0685], ["C", 0.0, 0.6667, 0.0685], ["C", 0.0, 0.1667, 0.0685], ["Si", 0.1667, 0.5, 0.1098], ["Si", 0.3333, 0.8333, 0.1098], ["Si", 0.1667, 1.0, 0.1098], ["Si", 0.3333, 0.3333, 0.1098], ["Si", 0.5, 0.6667, 0.1098], ["Si", 0.5, 0.1667, 0.1098], ["Si", 0.6667, 0.5, 0.1098], ["Si", 0.8333, 0.8333, 0.1098], ["Si", 0.6667, 1.0, 0.1098], ["Si", 0.8333, 0.3333, 0.1098], ["Si", 0.0, 0.6667, 0.1098], ["Si", 0.0, 0.1667, 0.1098], ["C", 0.1667, 0.6667, 0.1235], ["C", 0.3333, 0.0, 0.1235], ["C", 0.1667, 0.1667, 0.1235], ["C", 0.3333, 0.5, 0.1235], ["C", 0.5, 0.8333, 0.1235], ["C", 0.5, 0.3333, 0.1235], ["C", 0.6667, 0.6667, 0.1235], ["C", 0.8333, 0.0, 0.1235], ["C", 0.6667, 0.1667, 0.1235], ["C", 0.8333, 0.5, 0.1235], ["C", 0.0, 0.8333, 0.1235], ["C", 0.0, 0.3333, 0.1235], ["Si", 0.1667, 0.6667, 0.1646], ["Si", 0.3333, 0.0, 0.1646], ["Si", 0.1667, 0.1667, 0.1646], ["Si", 0.3333, 0.5, 0.1646], ["Si", 0.5, 0.8333, 0.1646], ["Si", 0.5, 0.3333, 0.1646], ["Si", 0.6667, 0.6667, 0.1646], ["Si", 0.8333, 0.0, 0.1646], ["Si", 0.6667, 0.1667, 0.1646], ["Si", 0.8333, 0.5, 0.1646], ["Si", 0.0, 0.8333, 0.1646], ["Si", 0.0, 0.3333, 0.1646], ["C", 1.0, 0.5, 0.1782], ["C", 0.1667, 0.8333, 0.1782], ["C", 0.0, 0.0, 0.1782], ["C", 0.1667, 0.3333, 0.1782], ["C", 0.3333, 0.6667, 0.1782], ["C", 0.3333, 0.1667, 0.1782], ["C", 0.5, 0.5, 0.1782], ["C", 0.6667, 0.8333, 0.1782], ["C", 0.5, 1.0, 0.1782], ["C", 0.6667, 0.3333, 0.1782], ["C", 0.8333, 0.6667, 0.1782], ["C", 0.8333, 0.1667, 0.1782], ["Si", 1.0, 0.5, 0.2195], ["Si", 0.1667, 0.8333, 0.2195], ["Si", 0.0, 0.0, 0.2195], ["Si", 0.1667, 0.3333, 0.2195], ["Si", 0.3333, 0.6667, 0.2195], ["Si", 0.3333, 0.1667, 0.2195], ["Si", 0.5, 0.5, 0.2195], ["Si", 0.6667, 0.8333, 0.2195], ["Si", 0.5, 1.0, 0.2195], ["Si", 0.6667, 0.3333, 0.2195], ["Si", 0.8333, 0.6667, 0.2195], ["Si", 0.8333, 0.1667, 0.2195], ["C", 0.1667, 0.6667, 0.2333], ["C", 0.3333, 0.0, 0.2333], ["C", 0.1667, 0.1667, 0.2333], ["C", 0.3333, 0.5, 0.2333], ["C", 0.5, 0.8333, 0.2333], ["C", 0.5, 0.3333, 0.2333], ["C", 0.6667, 0.6667, 0.2333], ["C", 0.8333, 0.0, 0.2333], ["C", 0.6667, 0.1667, 0.2333], ["C", 0.8333, 0.5, 0.2333], ["C", 0.0, 0.8333, 0.2333], ["C", 0.0, 0.3333, 0.2333], ["H", 0.1667, 0.6667, 0.2566], ["H", 0.3333, 0.0, 0.2566], ["H", 0.1667, 0.1667, 0.2566], ["H", 0.3333, 0.5, 0.2566], ["H", 0.5, 0.8333, 0.2566], ["H", 0.5, 0.3333, 0.2566], ["H", 0.6667, 0.6667, 0.2566], ["H", 0.8333, 0.0, 0.2566], ["H", 0.6667, 0.1667, 0.2566], ["H", 0.8333, 0.5, 0.2566], ["H", 0.0, 0.8333, 0.2566], ["H", 0.0, 0.3333, 0.2566], ["O", 0.1545, 0.801, 0.6325], ["Hf", 0.8454, 0.8446, 0.6578], ["O", 0.9181, 0.5117, 0.908], ["O", 0.1661, 0.9249, 0.8187], ["O", 0.7155, 0.9232, 0.8303], ["O", 0.7727, 0.1601, 0.6818], ["O", 0.7052, 0.2768, 0.8928], ["O", 0.4219, 0.1963, 0.6778], ["O", 0.6761, 0.3071, 0.7618], ["O", 0.2133, 0.0246, 0.9264], ["O", 0.4789, 0.9723, 0.6954], ["O", 0.4143, 0.6386, 0.8445], ["O", 0.4301, 0.0022, 0.7462], ["B", 0.302, 0.1609, 0.937], ["O", 0.9219, 0.5489, 0.8202], ["Hf", 0.5071, 0.8425, 0.8645], ["O", 0.359, 0.8024, 0.8938], ["O", 0.957, 0.5665, 0.7611], ["B", 0.0576, 0.7069, 0.7565], ["O", 0.3513, 0.8037, 0.8284], ["O", 0.184, 0.3697, 0.9647], ["Hf", 0.8553, 0.6811, 0.9076], ["O", 0.4512, 0.3794, 0.8721], ["O", 0.6612, 0.3165, 0.6345], ["B", 0.8824, 0.1999, 0.6604], ["Hf", 0.5713, 0.58, 0.858], ["B", 0.3248, 0.2044, 0.6606], ["O", 0.7924, 0.6903, 0.7329], ["O", 0.8285, 0.6796, 0.6331], ["O", 0.6264, 0.6062, 0.8174], ["O", 0.546, 0.5474, 0.7449], ["B", 0.596, 0.1587, 0.8303], ["B", 0.8476, 0.027, 0.8427], ["O", 0.6434, 0.837, 0.7551], ["B", 0.6456, 0.3175, 0.7337], ["O", 0.597, 0.1971, 0.7153], ["O", 0.4979, 0.1035, 0.8094], ["Hf", 0.0382, 0.0034, 0.7962], ["O", 0.2428, 0.4665, 0.768], ["B", 0.1091, 0.6695, 0.6466], ["O", 0.3403, 0.1838, 0.9654], ["Hf", 0.8509, 0.0137, 0.9322], ["O", 0.8345, 0.173, 0.9644], ["B", 0.5897, 0.9351, 0.9502], ["O", 0.9345, 0.7922, 0.6905], ["O", 0.0145, 0.2449, 0.6717], ["Hf", 0.163, 0.6509, 0.9027], ["B", 0.2314, 0.5003, 0.9502], ["O", 0.4591, 0.7114, 0.7942], ["Hf", 0.5788, 0.1644, 0.6649], ["O", 0.6128, 0.7529, 0.8811], ["B", 0.5765, 0.1761, 0.8811], ["O", 0.5038, 0.9756, 0.9648], ["O", 0.1955, 0.5043, 0.9223], ["B", 0.1388, 0.2713, 0.6575], ["O", 0.4633, 0.6398, 0.6748], ["O", 0.1623, 0.6746, 0.6735], ["O", 0.0476, 0.7875, 0.7346], ["O", 0.6649, 0.4398, 0.7205], ["B", 0.159, 0.8914, 0.9378], ["O", 0.9803, 0.4806, 0.9639], ["O", 0.572, 0.0823, 0.858], ["O", 0.9955, 0.9988, 0.6331], ["Hf", 0.3286, 0.9991, 0.7828], ["B", 0.7751, 0.0499, 0.7008], ["O", 0.0063, 0.3574, 0.7895], ["B", 0.4441, 0.6074, 0.6462], ["O", 0.8372, 0.0762, 0.8702], ["O", 0.7943, 0.651, 0.9643], ["O", 0.8385, 0.1799, 0.6325], ["O", 0.3519, 0.2745, 0.9182], ["O", 0.1749, 0.7736, 0.7759], ["B", 0.6676, 0.5602, 0.7325], ["O", 0.8829, 0.8758, 0.9107], ["O", 0.6427, 0.9755, 0.9233], ["Hf", 0.3665, 0.7566, 0.6834], ["O", 0.449, 0.1659, 0.8878], ["B", 0.765, 0.9716, 0.7513], ["O", 0.3199, 0.1678, 0.6319], ["O", 0.0823, 0.7756, 0.9192], ["O", 0.5266, 0.5176, 0.9663], ["O", 0.2049, 0.5663, 0.8111], ["Hf", 0.8497, 0.4026, 0.7876], ["B", 0.6533, 0.5706, 0.9514], ["Hf", 0.8642, 0.4514, 0.8611], ["O", 0.6568, 0.5562, 0.9226], ["O", 0.1727, 0.3388, 0.6314], ["B", 0.9246, 0.7532, 0.7182], ["O", 0.6802, 0.326, 0.9631], ["B", 0.1506, 0.4587, 0.7888], ["O", 0.6776, 0.8333, 0.6329], ["Hf", 0.424, 0.6327, 0.753], ["O", 0.8921, 0.8001, 0.7964], ["O", 0.9786, 0.0103, 0.9644], ["Hf", 0.7018, 0.7896, 0.7962], ["Hf", 0.1308, 0.7239, 0.8218], ["O", 0.2247, 0.0977, 0.7739], ["O", 0.0794, 0.639, 0.8636], ["O", 0.7822, 0.9434, 0.6879], ["B", 0.4976, 0.051, 0.721], ["O", 0.2294, 0.2405, 0.6725], ["O", 0.1755, 0.855, 0.9652], ["Hf", 0.8321, 0.3339, 0.9359], ["O", 0.3133, 0.6336, 0.9649], ["O", 0.7717, 0.0676, 0.7301], ["B", 0.3603, 0.6738, 0.8183], ["O", 0.777, 0.5913, 0.8692], ["O", 0.9662, 0.3377, 0.8666], ["B", 0.4175, 0.2769, 0.8924], ["O", 0.3597, 0.6616, 0.6324], ["O", 0.5015, 0.0068, 0.635], ["O", 0.9785, 0.0747, 0.8306], ["O", 0.9216, 0.2147, 0.9123], ["O", 0.4877, 0.5216, 0.6325], ["O", 0.7218, 0.2917, 0.8287], ["O", 0.3427, 0.6992, 0.723], ["B", 0.9137, 0.2142, 0.8817], ["O", 0.8704, 0.0089, 0.7721], ["O", 0.0237, 0.5368, 0.6331], ["O", 0.661, 0.8664, 0.965]]}, "structure_after_r2scan": {"lattice_angstrom": [[9.228, 5.328, 0.0], [-9.228, 5.328, 0.0], [0.0, 0.0, 45.882]], "sites_fractional": [["Si", 0.0034, 0.5046, 0.5973], ["Si", 0.1646, 0.8276, 0.5971], ["Si", 0.0007, 0.9984, 0.5972], ["Si", 0.1673, 0.3322, 0.5962], ["Si", 0.3383, 0.6649, 0.5963], ["Si", 0.3313, 0.1657, 0.5967], ["Si", 0.4996, 0.5018, 0.5964], ["Si", 0.6699, 0.8331, 0.5977], ["Si", 0.5001, 0.9987, 0.5984], ["Si", 0.6668, 0.3303, 0.5989], ["Si", 0.831, 0.6649, 0.5975], ["Si", 0.8351, 0.1675, 0.5968], ["C", 0.1713, 0.666, 0.583], ["C", 0.3324, 0.9979, 0.5846], ["C", 0.1656, 0.1653, 0.5832], ["C", 0.3325, 0.4977, 0.5825], ["C", 0.5025, 0.8342, 0.5842], ["C", 0.501, 0.3336, 0.5847], ["C", 0.6663, 0.6659, 0.5829], ["C", 0.8351, 0.0013, 0.5837], ["C", 0.6667, 0.1651, 0.5841], ["C", 0.8328, 0.4981, 0.5847], ["C", 0.0002, 0.8314, 0.5836], ["C", 0.0009, 0.3354, 0.5841], ["Si", 0.1677, 0.6665, 0.5422], ["Si", 0.3329, 0.9992, 0.5429], ["Si", 0.1661, 0.166, 0.5423], ["Si", 0.333, 0.4996, 0.5419], ["Si", 0.5007, 0.8338, 0.5427], ["Si", 0.5007, 0.3337, 0.5429], ["Si", 0.6667, 0.6666, 0.5424], ["Si", 0.8334, 0.0, 0.5426], ["Si", 0.6664, 0.1662, 0.5428], ["Si", 0.8328, 0.4993, 0.543], ["Si", 1.0, 0.833, 0.5426], ["Si", 1.0, 0.3339, 0.5426], ["C", 0.1667, 0.5, 0.5288], ["C", 0.3333, 0.8333, 0.5288], ["C", 0.1667, 1.0, 0.5288], ["C", 0.3333, 0.3333, 0.5288], ["C", 0.5, 0.6667, 0.5288], ["C", 0.5, 0.1667, 0.5288], ["C", 0.6667, 0.5, 0.5288], ["C", 0.8333, 0.8333, 0.5288], ["C", 0.6667, 1.0, 0.5288], ["C", 0.8333, 0.3333, 0.5288], ["C", 0.0, 0.6667, 0.5288], ["C", 0.0, 0.1667, 0.5288], ["Si", 0.1667, 0.5, 0.4875], ["Si", 0.3333, 0.8333, 0.4875], ["Si", 0.1667, 1.0, 0.4875], ["Si", 0.3333, 0.3333, 0.4875], ["Si", 0.5, 0.6667, 0.4875], ["Si", 0.5, 0.1667, 0.4875], ["Si", 0.6667, 0.5, 0.4875], ["Si", 0.8333, 0.8333, 0.4875], ["Si", 0.6667, 1.0, 0.4875], ["Si", 0.8333, 0.3333, 0.4875], ["Si", 0.0, 0.6667, 0.4875], ["Si", 0.0, 0.1667, 0.4875], ["C", 0.1667, 0.6667, 0.4738], ["C", 0.3333, 0.0, 0.4738], ["C", 0.1667, 0.1667, 0.4738], ["C", 0.3333, 0.5, 0.4738], ["C", 0.5, 0.8333, 0.4738], ["C", 0.5, 0.3333, 0.4738], ["C", 0.6667, 0.6667, 0.4738], ["C", 0.8333, 0.0, 0.4738], ["C", 0.6667, 0.1667, 0.4738], ["C", 0.8333, 0.5, 0.4738], ["C", 0.0, 0.8333, 0.4738], ["C", 0.0, 0.3333, 0.4738], ["Si", 0.1667, 0.6667, 0.4326], ["Si", 0.3333, 0.0, 0.4326], ["Si", 0.1667, 0.1667, 0.4326], ["Si", 0.3333, 0.5, 0.4326], ["Si", 0.5, 0.8333, 0.4326], ["Si", 0.5, 0.3333, 0.4326], ["Si", 0.6667, 0.6667, 0.4326], ["Si", 0.8333, 0.0, 0.4326], ["Si", 0.6667, 0.1667, 0.4326], ["Si", 0.8333, 0.5, 0.4326], ["Si", 0.0, 0.8333, 0.4326], ["Si", 0.0, 0.3333, 0.4326], ["C", 1.0, 0.5, 0.419], ["C", 0.1667, 0.8333, 0.419], ["C", 0.0, 0.0, 0.419], ["C", 0.1667, 0.3333, 0.419], ["C", 0.3333, 0.6667, 0.419], ["C", 0.3333, 0.1667, 0.419], ["C", 0.5, 0.5, 0.419], ["C", 0.6667, 0.8333, 0.419], ["C", 0.5, 1.0, 0.419], ["C", 0.6667, 0.3333, 0.419], ["C", 0.8333, 0.6667, 0.419], ["C", 0.8333, 0.1667, 0.419], ["Si", 1.0, 0.5, 0.3778], ["Si", 0.1667, 0.8333, 0.3778], ["Si", 0.0, 0.0, 0.3778], ["Si", 0.1667, 0.3333, 0.3778], ["Si", 0.3333, 0.6667, 0.3778], ["Si", 0.3333, 0.1667, 0.3778], ["Si", 0.5, 0.5, 0.3778], ["Si", 0.6667, 0.8333, 0.3778], ["Si", 0.5, 1.0, 0.3778], ["Si", 0.6667, 0.3333, 0.3778], ["Si", 0.8333, 0.6667, 0.3778], ["Si", 0.8333, 0.1667, 0.3778], ["C", 0.1667, 0.6667, 0.364], ["C", 0.3333, 0.0, 0.364], ["C", 0.1667, 0.1667, 0.364], ["C", 0.3333, 0.5, 0.364], ["C", 0.5, 0.8333, 0.364], ["C", 0.5, 0.3333, 0.364], ["C", 0.6667, 0.6667, 0.364], ["C", 0.8333, 0.0, 0.364], ["C", 0.6667, 0.1667, 0.364], ["C", 0.8333, 0.5, 0.364], ["C", 0.0, 0.8333, 0.364], ["C", 0.0, 0.3333, 0.364], ["H", 0.1667, 0.6667, 0.3407], ["H", 0.3333, 0.0, 0.3407], ["H", 0.1667, 0.1667, 0.3407], ["H", 0.3333, 0.5, 0.3407], ["H", 0.5, 0.8333, 0.3407], ["H", 0.5, 0.3333, 0.3407], ["H", 0.6667, 0.6667, 0.3407], ["H", 0.8333, 0.0, 0.3407], ["H", 0.6667, 0.1667, 0.3407], ["H", 0.8333, 0.5, 0.3407], ["H", 0.0, 0.8333, 0.3407], ["H", 0.0, 0.3333, 0.3407], ["Si", 0.996, 0.4977, 0.9992], ["Si", 0.1671, 0.8367, 0.0001], ["Si", 0.9958, 0.0023, 0.9993], ["Si", 0.1689, 0.3377, 0.0002], ["Si", 0.3289, 0.6601, 0.0003], ["Si", 0.3336, 0.1691, 0.0002], ["Si", 0.5024, 0.502, 0.0016], ["Si", 0.6645, 0.838, 0.0013], ["Si", 0.4986, 0.9958, 0.0004], ["Si", 0.6668, 0.3302, 0.9988], ["Si", 0.8275, 0.6647, 0.9999], ["Si", 0.834, 0.1681, 0.0004], ["C", 0.1642, 0.6667, 0.0126], ["C", 0.3345, 0.0018, 0.0133], ["C", 0.1655, 0.1676, 0.0128], ["C", 0.3352, 0.4995, 0.0147], ["C", 0.4947, 0.8288, 0.014], ["C", 0.5018, 0.3337, 0.0134], ["C", 0.6669, 0.6715, 0.0141], ["C", 0.8316, 0.0014, 0.0144], ["C", 0.665, 0.1645, 0.0135], ["C", 0.8309, 0.4998, 0.0131], ["C", 0.9972, 0.8333, 0.0122], ["C", 0.0006, 0.3344, 0.0138], ["Si", 0.1659, 0.6664, 0.0544], ["Si", 0.334, 0.0005, 0.0548], ["Si", 0.1662, 0.167, 0.0545], ["Si", 0.3337, 0.4998, 0.0553], ["Si", 0.4987, 0.832, 0.0551], ["Si", 0.5007, 0.3331, 0.0547], ["Si", 0.6669, 0.668, 0.0552], ["Si", 0.8331, 0.0004, 0.0551], ["Si", 0.6662, 0.1664, 0.0547], ["Si", 0.8329, 0.4997, 0.0545], ["Si", 0.999, 0.8329, 0.0543], ["Si", 0.0, 0.3334, 0.0548], ["C", 0.1667, 0.5, 0.0685], ["C", 0.3333, 0.8333, 0.0685], ["C", 0.1667, 1.0, 0.0685], ["C", 0.3333, 0.3333, 0.0685], ["C", 0.5, 0.6667, 0.0685], ["C", 0.5, 0.1667, 0.0685], ["C", 0.6667, 0.5, 0.0685], ["C", 0.8333, 0.8333, 0.0685], ["C", 0.6667, 1.0, 0.0685], ["C", 0.8333, 0.3333, 0.0685], ["C", 0.0, 0.6667, 0.0685], ["C", 0.0, 0.1667, 0.0685], ["Si", 0.1667, 0.5, 0.1098], ["Si", 0.3333, 0.8333, 0.1098], ["Si", 0.1667, 1.0, 0.1098], ["Si", 0.3333, 0.3333, 0.1098], ["Si", 0.5, 0.6667, 0.1098], ["Si", 0.5, 0.1667, 0.1098], ["Si", 0.6667, 0.5, 0.1098], ["Si", 0.8333, 0.8333, 0.1098], ["Si", 0.6667, 1.0, 0.1098], ["Si", 0.8333, 0.3333, 0.1098], ["Si", 0.0, 0.6667, 0.1098], ["Si", 0.0, 0.1667, 0.1098], ["C", 0.1667, 0.6667, 0.1235], ["C", 0.3333, 0.0, 0.1235], ["C", 0.1667, 0.1667, 0.1235], ["C", 0.3333, 0.5, 0.1235], ["C", 0.5, 0.8333, 0.1235], ["C", 0.5, 0.3333, 0.1235], ["C", 0.6667, 0.6667, 0.1235], ["C", 0.8333, 0.0, 0.1235], ["C", 0.6667, 0.1667, 0.1235], ["C", 0.8333, 0.5, 0.1235], ["C", 0.0, 0.8333, 0.1235], ["C", 0.0, 0.3333, 0.1235], ["Si", 0.1667, 0.6667, 0.1646], ["Si", 0.3333, 0.0, 0.1646], ["Si", 0.1667, 0.1667, 0.1646], ["Si", 0.3333, 0.5, 0.1646], ["Si", 0.5, 0.8333, 0.1646], ["Si", 0.5, 0.3333, 0.1646], ["Si", 0.6667, 0.6667, 0.1646], ["Si", 0.8333, 0.0, 0.1646], ["Si", 0.6667, 0.1667, 0.1646], ["Si", 0.8333, 0.5, 0.1646], ["Si", 0.0, 0.8333, 0.1646], ["Si", 0.0, 0.3333, 0.1646], ["C", 1.0, 0.5, 0.1782], ["C", 0.1667, 0.8333, 0.1782], ["C", 0.0, 0.0, 0.1782], ["C", 0.1667, 0.3333, 0.1782], ["C", 0.3333, 0.6667, 0.1782], ["C", 0.3333, 0.1667, 0.1782], ["C", 0.5, 0.5, 0.1782], ["C", 0.6667, 0.8333, 0.1782], ["C", 0.5, 1.0, 0.1782], ["C", 0.6667, 0.3333, 0.1782], ["C", 0.8333, 0.6667, 0.1782], ["C", 0.8333, 0.1667, 0.1782], ["Si", 1.0, 0.5, 0.2195], ["Si", 0.1667, 0.8333, 0.2195], ["Si", 0.0, 0.0, 0.2195], ["Si", 0.1667, 0.3333, 0.2195], ["Si", 0.3333, 0.6667, 0.2195], ["Si", 0.3333, 0.1667, 0.2195], ["Si", 0.5, 0.5, 0.2195], ["Si", 0.6667, 0.8333, 0.2195], ["Si", 0.5, 1.0, 0.2195], ["Si", 0.6667, 0.3333, 0.2195], ["Si", 0.8333, 0.6667, 0.2195], ["Si", 0.8333, 0.1667, 0.2195], ["C", 0.1667, 0.6667, 0.2333], ["C", 0.3333, 0.0, 0.2333], ["C", 0.1667, 0.1667, 0.2333], ["C", 0.3333, 0.5, 0.2333], ["C", 0.5, 0.8333, 0.2333], ["C", 0.5, 0.3333, 0.2333], ["C", 0.6667, 0.6667, 0.2333], ["C", 0.8333, 0.0, 0.2333], ["C", 0.6667, 0.1667, 0.2333], ["C", 0.8333, 0.5, 0.2333], ["C", 0.0, 0.8333, 0.2333], ["C", 0.0, 0.3333, 0.2333], ["H", 0.1667, 0.6667, 0.2566], ["H", 0.3333, 0.0, 0.2566], ["H", 0.1667, 0.1667, 0.2566], ["H", 0.3333, 0.5, 0.2566], ["H", 0.5, 0.8333, 0.2566], ["H", 0.5, 0.3333, 0.2566], ["H", 0.6667, 0.6667, 0.2566], ["H", 0.8333, 0.0, 0.2566], ["H", 0.6667, 0.1667, 0.2566], ["H", 0.8333, 0.5, 0.2566], ["H", 0.0, 0.8333, 0.2566], ["H", 0.0, 0.3333, 0.2566], ["O", 0.1537, 0.7962, 0.6325], ["Hf", 0.8477, 0.8353, 0.6572], ["O", 0.9217, 0.5077, 0.9085], ["O", 0.1697, 0.9103, 0.8195], ["O", 0.7178, 0.9148, 0.831], ["O", 0.7714, 0.1407, 0.682], ["O", 0.7084, 0.2716, 0.8936], ["O", 0.4222, 0.1818, 0.6776], ["O", 0.684, 0.2912, 0.7618], ["O", 0.2053, 0.0224, 0.9266], ["O", 0.4771, 0.9569, 0.6956], ["O", 0.4188, 0.6302, 0.8444], ["O", 0.4355, 0.9874, 0.7469], ["B", 0.2977, 0.1583, 0.937], ["O", 0.9268, 0.5376, 0.8206], ["Hf", 0.5104, 0.8341, 0.8643], ["O", 0.3598, 0.795, 0.8929], ["O", 0.958, 0.5508, 0.7614], ["B", 0.0596, 0.6907, 0.7563], ["O", 0.358, 0.7957, 0.8267], ["O", 0.1844, 0.3664, 0.9647], ["Hf", 0.8556, 0.6743, 0.9091], ["O", 0.4566, 0.3662, 0.8716], ["O", 0.6599, 0.3105, 0.6346], ["B", 0.8806, 0.1848, 0.6605], ["Hf", 0.5739, 0.5709, 0.8593], ["B", 0.3272, 0.195, 0.6605], ["O", 0.8, 0.6774, 0.7307], ["O", 0.8275, 0.6721, 0.6326], ["O", 0.6339, 0.5993, 0.8192], ["O", 0.5572, 0.5329, 0.7456], ["B", 0.5987, 0.1512, 0.8314], ["B", 0.8506, 0.015, 0.8435], ["O", 0.65, 0.8216, 0.7552], ["B", 0.6521, 0.302, 0.7339], ["O", 0.598, 0.1818, 0.7154], ["O", 0.5042, 0.0927, 0.81], ["Hf", 0.0435, 0.9882, 0.7969], ["O", 0.2517, 0.45, 0.769], ["B", 0.108, 0.6645, 0.6466], ["O", 0.3409, 0.1816, 0.9651], ["Hf", 0.8502, 0.0078, 0.9325], ["O", 0.834, 0.1699, 0.9645], ["B", 0.5904, 0.935, 0.9501], ["O", 0.9452, 0.7836, 0.689], ["O", 0.0127, 0.2268, 0.6714], ["Hf", 0.1659, 0.6473, 0.9037], ["B", 0.2335, 0.4968, 0.9503], ["O", 0.4649, 0.6976, 0.7938], ["Hf", 0.5821, 0.1556, 0.6642], ["O", 0.6132, 0.7451, 0.8819], ["B", 0.5786, 0.1687, 0.8827], ["O", 0.5039, 0.9748, 0.9646], ["O", 0.2009, 0.5001, 0.922], ["B", 0.1399, 0.2612, 0.6573], ["O", 0.4642, 0.6318, 0.6748], ["O", 0.161, 0.6676, 0.6736], ["O", 0.0541, 0.7674, 0.7331], ["O", 0.6758, 0.4257, 0.7206], ["B", 0.1573, 0.8896, 0.9378], ["O", 0.9826, 0.4802, 0.9637], ["O", 0.5726, 0.0764, 0.8592], ["O", 0.9954, 0.9934, 0.633], ["Hf", 0.334, 0.9811, 0.7836], ["B", 0.7767, 0.0338, 0.7013], ["O", 0.0128, 0.3461, 0.7897], ["B", 0.4443, 0.6016, 0.6461], ["O", 0.8419, 0.0689, 0.8706], ["O", 0.7924, 0.6467, 0.9635], ["O", 0.8362, 0.1758, 0.6328], ["O", 0.3468, 0.2699, 0.9176], ["O", 0.1745, 0.7586, 0.7762], ["B", 0.6782, 0.5463, 0.7323], ["O", 0.8799, 0.8678, 0.9114], ["O", 0.6428, 0.9743, 0.9231], ["Hf", 0.362, 0.7418, 0.6845], ["O", 0.452, 0.1575, 0.8908], ["B", 0.7705, 0.958, 0.7518], ["O", 0.3223, 0.1626, 0.6317], ["O", 0.0847, 0.7741, 0.919], ["O", 0.5241, 0.5148, 0.966], ["O", 0.211, 0.5557, 0.811], ["Hf", 0.8544, 0.3889, 0.7883], ["B", 0.6495, 0.5638, 0.951], ["Hf", 0.8669, 0.4451, 0.8619], ["O", 0.6526, 0.5461, 0.9222], ["O", 0.1726, 0.3335, 0.6317], ["B", 0.9333, 0.7395, 0.7165], ["O", 0.6817, 0.3261, 0.963], ["B", 0.1579, 0.4458, 0.7891], ["O", 0.6813, 0.83, 0.6329], ["Hf", 0.4311, 0.615, 0.7529], ["O", 0.896, 0.7863, 0.7959], ["O", 0.9795, 0.0077, 0.9644], ["Hf", 0.7064, 0.779, 0.797], ["Hf", 0.1347, 0.7101, 0.8225], ["O", 0.2286, 0.0763, 0.7739], ["O", 0.0853, 0.6287, 0.8641], ["O", 0.7827, 0.926, 0.6888], ["B", 0.499, 0.036, 0.7212], ["O", 0.2329, 0.2332, 0.6722], ["O", 0.177, 0.8534, 0.9649], ["Hf", 0.8334, 0.3297, 0.9367], ["O", 0.3133, 0.6312, 0.9647], ["O", 0.7773, 0.054, 0.7307], ["B", 0.3662, 0.6633, 0.8178], ["O", 0.7822, 0.5882, 0.8702], ["O", 0.9664, 0.3292, 0.8665], ["B", 0.4187, 0.2684, 0.893], ["O", 0.3606, 0.6574, 0.6326], ["O", 0.5012, 0.0016, 0.6344], ["O", 0.9803, 0.0553, 0.8315], ["O", 0.9235, 0.2093, 0.9126], ["O", 0.4883, 0.5174, 0.6321], ["O", 0.7236, 0.2844, 0.8296], ["O", 0.3423, 0.678, 0.7238], ["B", 0.9162, 0.2074, 0.8821], ["O", 0.8747, 0.9968, 0.773], ["O", 0.0224, 0.5325, 0.6329], ["O", 0.6614, 0.8652, 0.9647]]}, "definitions": "The barrier for holes is the channel's valence edge less the insulator's, and that for electrons is the insulator's conduction edge less the channel's. By our own rule, the glass's valence edge passes over one filled level for every 20 anions, which in oxides usually puts it 0.2 to 0.7 eV under the highest, and with nitrogen can put it further. Its conduction edge passes over up to as many empty levels that are spread over fewer than ten atoms.", "run_times": ["r²SCAN and HSE06 on the channel's crystal (8 atoms): 8 s on 16 vCPUs (Intel Xeon).", "melt, quench and vibrations of the glass with PET-MAD, 6 runs (116 atoms): 936 to 1,379 s each on 4 vCPUs (Intel Xeon).", "r²SCAN relaxation of the glass in the DFT code, 6 runs (116 atoms): 225 to 926 s each on 16 vCPUs (AMD EPYC).", "levels of the glass in the DFT code, once with HSE06 and twice with dielectric-dependent PBE0, 6 runs (116 atoms): 407 to 708 s each on 16 vCPUs (AMD EPYC, Intel Xeon).", "melt and quench of the insulator on the channel with PET-MAD, 10 runs (288 atoms): 691 to 1,654 s each on 16 vCPUs (AMD EPYC, Intel Xeon).", "r²SCAN relaxation of the stack in the DFT code, 10 runs (384 atoms): 227 to 401 s each on 16 vCPUs (Intel Xeon)."]}